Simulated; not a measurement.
{"formula": "YPtSb", "space_group": "F-43m", "property": "the gap's shift by zero-point motion and by warming, and its slope", "method": {"name": "the gap with temperature, starting from the crystal as relaxed in r²SCAN", "program": "VASP 6.6.1; our DFT code; the learned potential PET-OMAD; the learned potential PET-MAD", "settings": {"functional": "r2SCAN"}, "run_in": "r²SCAN", "by_quantity": ["band gap: r²SCAN's gap plus its shift to 300 K, by r²SCAN's harmonic phonons, and in part a learned potential's expansion of a structure that it relaxed and DFT didn't", "slope of the gap with temperature, zero-point shift of the gap: r²SCAN's harmonic phonons, and in part a learned potential's expansion of a structure that it relaxed and DFT didn't"], "in_general": "Second-order perturbation theory (Allen, Heine and Cardona, non-adiabatic) shifts the ground state's band edges by PBEsol's or r²SCAN's harmonic phonons, corrected for long polar waves. Thermal expansion comes from a learned potential, which relaxes the crystal itself, and its effect from the ground state's method. Anharmonicity, spin–orbit coupling and excitons are omitted. PBE's zero-point shifts mostly lie within 25% of measured ones (Miglio and others, 2020), and slopes are usually too gentle. A run that names no functional takes r²SCAN where the tool allows that for the crystal, and otherwise PBEsol. In our tests on 15 crystals, r²SCAN's zero-point shifts were 40% over measured ones at the median. PBEsol's shifts are ABINIT's or Quantum ESPRESSO 7.5's, with our own pseudopotentials. r²SCAN's are VASP's, from displaced supercells. Our scripts join the sums and work out α, the expansion, supercells' force constants and, outside ABINIT, the longest waves."}, "structure": {"cell": {"a": 6.585}, "sites": [["Y", "4a", 0, 0, 0], ["Pt", "4c", 0.25, 0.25, 0.25], ["Sb", "4b", 0.5, 0.5, 0.5]], "relaxed_in": "r²SCAN", "starting_structure": "a measured one from the Crystallography Open Database"}, "values": {"zero-point_shift_of_the_gap_with_r²SCAN's_phonons_in_meV": -34, "shift_of_the_gap_at_300_K_from_the_static_crystal's_with_r²SCAN's_phonons_in_meV": -100, "change_of_the_gap_with_temperature_near_300_K_with_r²SCAN's_phonons_in_meV/K": -0.297, "change_of_the_gap_with_temperature_near_300_K_at_a_fixed_lattice_with_r²SCAN's_phonons_in_meV/K": -0.071, "zero-point_shift_of_the_gap_at_a_fixed_lattice_with_r²SCAN's_phonons_in_meV": -11, "shift_of_the_gap_at_300_K_at_a_fixed_lattice_with_r²SCAN's_phonons_in_meV": -25, "band_gap_at_300_K_with_r²SCAN's_phonons_in_eV": 0.36, "Fröhlich_coupling_α_of_the_more_strongly_coupled_carrier_with_r²SCAN's_phonons": 0.1}, "notes_on_the_results": {"notes": ["The gap with temperature, by the non-adiabatic theory of Allen, Heine and Cardona in VASP, with r²SCAN's electrons and harmonic phonons in the ground state's own cell. Between the ground state's band edges this calculation has a gap of 0.44 eV.", "At a fixed lattice, zero-point motion moves the valence edge (at Γ) by +7 meV and the conduction edge (at Γ) by −4, and so the gap by −11. At 300 K these are +23, −3 and −25 meV.", "For comparison, the long-range field of polar phonons alone would bind a hole by 1 meV (α = 0.054, with ⟨√m⟩² = 0.24 electron masses), and an electron by 0 meV (α = 0.025, with ⟨√m⟩² = 0.051 electron masses). That is Fröhlich's αħω, with ε∞ = 17.9, ε₀ = 19.3 and a mean polar phonon of 20 meV. The Born charges and ε∞ are by perturbation theory in our DFT code, with r²SCAN.", "The phonons' mean energy is 16 meV. The atoms' root mean square displacements along one axis at 0 and 300 K are, in pm: Y 3.6 and 7.1; Sb 3.4 and 7.0; Pt 3.3 and 8.0.", "The thermal expansion is by the quasi-harmonic approximation to first order, in the learned potential PET-OMAD, on a structure that the potential relaxed and DFT didn't. Put on the ground state's own cell, it changes the volume by +0.30% at 0 K and +0.96% at 300 K. In r²SCAN that moves the gap by −23 and −75 meV, with a slope of −0.227 meV/K near 300 K. A second learned potential, PET-MAD, gives its own expansion, likewise of a structure that it relaxed, by which the gap in r²SCAN moves by −28 and −95 meV, with a slope of −0.288 meV/K. Such potentials' expansions are typically 10 to 20% off measurement.", "In all, the gap lies −34 meV from the static crystal's at 0 K, and −100 meV at 300 K. Near 300 K it changes by −0.297 meV/K: −0.071 by vibrations and −0.227 by expansion. With r²SCAN's static gap of 0.46 eV, that leaves 0.36 eV at 300 K.", "The phonons were calculated in one supercell, of 48 atoms and with one wave vector for its electrons, and interpolated to a mesh of 24×24×24, with a correction for longer polar waves. Halving that mesh moves the shifts at 0 and 300 K by 2 and 1 meV, and the slope by 0.00 meV/K. Spin–orbit coupling is left out, which with Sb and Pt can change an edge and its shift."], "on_the_method": {"caveats": ["A second learned potential, PET-MAD, gives its own expansion, likewise of a structure that it relaxed, by which the gap in r²SCAN moves by −28 and −95 meV, with a slope of −0.288 meV/K. Such potentials' expansions are typically 10 to 20% off measurement."]}}, "run_times": {"this_calculation": ["Our DFT code, r²SCAN single point, 8 runs (3 atoms, 8×8×8 k-mesh): 3 s each on 4 vCPUs (AMD EPYC), summing to 24 s.", "Our DFT code, r²SCAN DFPT permittivity and Born charges with their ground state (3 atoms, 8×8×8 k-mesh, 8×8×8 k-mesh for the density and further k-points of its own for the field's response): 21 s on 4 vCPUs (Intel Xeon).", "The learned potential PET-OMAD, relaxation, and quasi-harmonic phonons in supercells (3-atom unit cell): 21 s on 4 vCPUs (AMD EPYC).", "Our DFT code, r²SCAN single point with band energies, 7 runs (3 atoms, 7×7×7 k-mesh): from 3 s (bands at 32 k-points) to 3 s (bands at 20 k-points) on 4 vCPUs (AMD EPYC), summing to 21 s.", "The learned potential PET-MAD, relaxation, and quasi-harmonic phonons in supercells (3-atom unit cell): 22 s on 4 vCPUs (AMD EPYC)."]}}